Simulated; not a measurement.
{"formula": "Fe2InBr8", "space_group": "Cm", "property": "effective masses", "method": {"name": "r²SCAN+U+rVV10 without spin–orbit coupling or phonons, as the bare bands' conductivity masses, averaged over each edge's carriers at 300 K", "program": "The DFT code and BoltzTraP2 26.3.1"}, "notes": ["A carrier's mass is the harmonic mean over directions.", "The distance to the next band is the least at one k-point, among the states within 0.1 eV of the edge.", "Spin–orbit coupling on its heavy atoms can change the masses markedly.", "The moments are held in their order, which a real crystal may have lost at 300 K. Another order, even of nearly the same energy, can halve or double a heavy mass.", "Values are capped at 50 mₑ. A heavier mass is only rough, and the interpolation's noise can make it far too light.", "These masses can depend strongly on the U, and with the same U two codes differed by a quarter in one of our tests. Real carriers in such a crystal may hop as small polarons, which are left out.", "The remaining notes are on the crystal's structure and ground state.", "In our tests on five chlorides and bromides, the gap in r²SCAN with a U was up to 1.5 eV too narrow.", "r²SCAN+U+rVV10 can choose the wrong magnetic order, or give one to a crystal that really has none.", "With a U, an order of the d orbitals can distort a crystal far more than it really does."], "caution": "Some of these results are doubtful; see the notes after them.", "values": {"electron_mass_mₑ": 16, "electron_masses_by_direction_mₑ": {"along b": 10, "along c": 12, "normal to the bc plane": "over 50"}, "electron_density_of_states_mass_mₑ": 11, "effective_density_of_conduction_states_at_300_K_per_cm3": 9e+20, "distance_to_the_next_conduction_band_of_its_spin_eV": 0.01, "hole_mass_mₑ": 12, "hole_masses_by_direction_mₑ": {"along c": 4.8, "along b": 25, "normal to the bc plane": "over 50"}, "hole_density_of_states_mass_mₑ": 7.4, "effective_density_of_valence_states_at_300_K_per_cm3": 5.1e+20, "distance_to_the_next_valence_band_of_its_spin_eV": 0.09}, "structure": {"cell": {"a": 13.669, "b": 7.749, "c": 6.413, "beta": 92.07}, "sites": [["Fe", "2a", 0, 0, 0], ["Fe", "2a", 0.3552, 0, 0.2165], ["In", "2a", 0.1756, 0, 0.6158], ["Br", "2a", 0.0093, 0, 0.3834], ["Br", "2a", 0.3566, 0, 0.8468], ["Br", "2a", 0.5154, 0, 0.3324], ["Br", "2a", 0.8362, 0, 0.8817], ["Br", "4b", 0.1035, 0.2383, 0.8565], ["Br", "4b", 0.2654, 0.2352, 0.3651]], "relaxed_in": "r²SCAN+U+rVV10 (U = 2.5 eV on Fe)", "starting_structure": "a calculated one from the Alexandria database"}, "ground_state": {"method": "r²SCAN+U+rVV10", "program": "dft", "energy_above_hull_meV_per_atom": 91, "magnetic_order": "antiferromagnetic"}, "notes_on_the_results": {"notes": ["Electrons: 10.5 mₑ along b, 11.9 along c and 230 normal to the bc plane, with a harmonic mean of 16.3. Their density-of-states mass, with all bands and valleys, is 10.9 mₑ. At the edge's own wavevector, the next band of its spin lies 0.03 eV higher. Among the states within 0.1 eV of the edge, that vertical distance falls to about 0.01 eV.", "Holes: 4.75 mₑ along c, 25.3 along b and 3600 normal to the bc plane, with a harmonic mean of 12.0. Their density-of-states mass, with all bands and valleys, is 7.43 mₑ. At the edge's own wavevector, the next band of its spin lies 0.32 eV lower. Among the states within 0.1 eV of the edge, that vertical distance falls to about 0.09 eV.", "The magnetic cell is twice as large as the crystal's primitive cell. That folds the bands, so the next band can be the same one, brought from another wavevector.", "The remaining notes are on the crystal's structure and ground state.", "The crystal's relaxation began in space group C2/m with 11 atoms in the primitive cell, and didn't keep that symmetry."], "on_the_method": {"known_error": "We have no test on magnets or on bands as narrow as its electrons' and holes', whose masses depend strongly on the functional and the U, and whose real carriers often hop as small polarons."}}, "run_times": {"this_property": ["r²SCAN+U+rVV10 single point with band energies, 5 runs (22 atoms, 64 k-points, spin-polarised): from 53 s (bands at 28 k-points) to 2.3 min (bands at 184 k-points) on 16 vCPUs, summing to 8.4 min.", "BoltzTraP2, band interpolation and Boltzmann transport (22 atoms, 18 bands, 197 irreducible k-points): 5 s on 4 vCPUs (AMD EPYC).", "Together these used 2.2 vCPU-hours."]}}